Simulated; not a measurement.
{"formula": "CsEuAsS3", "space_group": "P2_1/c", "property": "magnetic ground state among collinear orders", "method": {"name": "r²SCAN+rVV10", "program": "dft", "known_error": "On compounds whose moments are Eu's in our tests, it told rightly whether a magnet has a net moment or is an antiferromagnet in 40 of 65, gave a net moment to 25 of the 51 antiferromagnets, and gave moments to all 6 that have no magnetic order. Its competing phases and elements may have used one too. Put on one zero, their energies agreed within 0.13 meV per atom in nine of ten, but about one magnetic run in fifty ended in another state."}, "notes": ["The moments are spins alone, and a site's is that within a sphere whose radius is about 0.4 of its atom's shortest bond.", "r²SCAN can make the volume of a compound of divalent Eu 5% too small.", "r²SCAN puts europium's filled 4f states too high, so the real gap may be much wider than r²SCAN's."], "caution": "Some of these results are doubtful; see the notes after them.", "values": {"magnetic_order": "ferromagnetic", "kind_of_order_is_decided_in_this_method": false, "net_moment_μB_per_formula_unit": 7.0, "magnetisation_T": 0.49, "site_moments_μB": {"Eu": 6.82}, "list_of_orders": [{"order": "parallel spins", "energy_meV_per_magnetic_atom": 0}, {"order": "spins opposed in none of the Eu–Eu pairs at 3.85 Å, none at 4.42 Å, none at 5.92 Å, none at 6.41 Å and all at 9.17 Å", "energy_meV_per_magnetic_atom": 0.1}, {"order": "spins opposed in none of the Eu–Eu pairs at 3.85 Å, all at 4.42 Å, all at 5.92 Å, all at 6.41 Å and all at 9.17 Å", "energy_meV_per_magnetic_atom": 0.4}, {"order": "spins opposed in none of the Eu–Eu pairs at 3.85 Å, all at 4.42 Å, all at 5.92 Å, all at 6.41 Å and none at 9.17 Å", "energy_meV_per_magnetic_atom": 0.5}]}, "structure": {"cell": {"a": 9.391, "b": 8.35, "c": 8.78, "beta": 104.39}, "sites": [["Cs", "4e", 0.0907, 0.0735, 0.2234], ["Eu", "4e", 0.4388, 0.7199, 0.464], ["As", "4e", 0.2868, 0.0481, 0.6508], ["S", "4e", 0.1819, 0.6893, 0.0771], ["S", "4e", 0.2657, 0.0805, 0.898], ["S", "4e", 0.4697, 0.0219, 0.2845]], "relaxed_in": "r²SCAN+rVV10", "starting_structure": "a measured one from the Crystallography Open Database"}, "ground_state": {"method": "r²SCAN+rVV10", "program": "dft", "energy_above_hull_meV_per_atom": 12}, "notes_on_the_results": {"notes": ["By their coarse meshes of k-points, the list's energies can be several meV off.", "The lowest orders that were compared lie within 1 meV per magnetic atom of each other, so in this method the crystal would order only below about 10 K, if at all, unless other pairs of spins couple more strongly.", "The magnetic order is undecided, since the lowest states are too close to rank with confidence. One of them has opposed spins and no net moment, and the values are for another. The pairs that S bridges at over 140° are Eu–S–Eu at 5.92 Å (156°) and 6.41 Å (165°).", "This is the lowest state found from 12 collinear starts. The list's distances and energies, per Eu, are from rougher runs with fewer k-points, on the structure relaxed from parallel spins. With the full k-points, and relaxed only where that promised a gain, the best other state lies 0.1 meV per Eu higher. In the rougher runs, an opposed order at +2.9 meV per Eu has a gap in r²SCAN+rVV10 that is 0.09 eV wider than parallel spins'. The list leaves out further states, from +0.8 up."]}}